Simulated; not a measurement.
{"formula": "Na2MgMnF6", "space_group": "P2_1/c", "property": "band gap", "method": {"name": "HSE06, without phonons or spin–orbit coupling", "program": "dft"}, "notes": ["Excitations within a partly filled d shell can absorb light far below this gap.", "The remaining notes are on the crystal's structure and ground state.", "r²SCAN+U can choose the wrong magnetic order, or give one to a crystal that really has none."], "caution": "The crystal's structure or ground state is in some doubt; see the notes after the results.", "structure": {"cell": {"a": 5.408, "b": 5.627, "c": 9.477, "beta": 124.69}, "sites": [["Na", "4e", 0.2333, 0.0584, 0.7505], ["Mg", "2a", 0, 0, 0], ["Mn", "2d", 0.5, 0, 0.5], ["F", "4e", 0.1251, 0.2075, 0.439], ["F", "4e", 0.2397, 0.6915, 0.4437], ["F", "4e", 0.3524, 0.0444, 0.2411]], "relaxed_in": "r²SCAN+U (U = 1.7 eV on Mn)", "starting_structure": "a calculated one from the Alexandria database"}, "values": {"band_gap_eV": 5.31, "gap_type": "direct", "valence_top_at": "Γ", "conduction_bottom_at": "Γ", "least_direct_gap_eV": 5.31, "sizes_of_the_largest_moments_within_atomic_spheres_μB": {"Mn": 4.27}}, "ground_state": {"method": "r²SCAN+U", "program": "dft", "energy_above_hull_meV_per_atom": 4, "band_gap_eV": 4.16, "magnetic_order": "ferromagnetic", "kind_of_order_is_decided_in_this_method": false}, "notes_on_the_results": {"notes": ["Both edges belong to the majority spin.", "The remaining notes are on the crystal's structure and ground state.", "The magnetic order is undecided, since the lowest states are too close to rank with confidence.", "The gap depends on the order: in r²SCAN+U and on the same k-points, another state, with opposed spins and no net moment, has a gap that is 0.24 eV wider."], "on_the_method": {"known_error": "We have no test on such salts of divalent manganese, and in our tests on ten ionic halides without moments, to which it gave 4 to 6 eV, HSE06 was 1.1 to 2.6 eV narrower than the measured band gap."}}, "run_times": {"this_property": ["HSE06 single point with band energies (20 atoms, 24 k-points, bands at 5 k-points, spin-polarised): 39 s on 16 vCPUs (Intel Xeon)."]}}